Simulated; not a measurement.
{"formula": "Ca2H2Te", "space_group": "I4/mmm", "property": "relaxed structure and formation energy", "method": {"name": "r²SCAN", "program": "dft", "known_error": "On compounds other than oxides and halides in our tests, it missed measured formation enthalpies by 0.06 eV per atom and volumes by 1.6% on average. Its competing phases and elements may have used any of our builds. Put on one zero, their energies agreed within 0.13 meV per atom in nine of ten, but about one magnetic run in fifty ended in another state."}, "notes": ["A learned potential took the relaxation's first steps, and DFT finished it. No distortion of lower symmetry was looked for, except any that an order of spins or orbitals brings, so the crystal may be unstable against one.", "The values with spin–orbit coupling rest on a further run, with no atom moved. All the others leave it out.", "The hull is built from a list of measured and predicted phases of these elements, in the same method. Most of those were relaxed by a learned potential and then loosely by DFT, which in a few left the potential's cell as it was.", "The formation energy leaves out zero-point energy, which matters with so much hydrogen.", "The formation energy is relative to fcc Ca, H₂ molecules and trigonal Te.", "Our list of phases has no other structure of this formula, so none was compared.", "The gap in r²SCAN is typically 20 to 30% too narrow, by our tests."], "structure": {"cell": {"a": 3.957, "c": 12.105}, "sites": [["Ca", "4e", 0, 0, 0.3501], ["H", "4d", 0, 0.5, 0.25], ["Te", "2a", 0, 0, 0]], "relaxed_in": "r²SCAN", "before_relaxation": {"source": "a calculated one from the Alexandria database", "space_group": "I4/mmm", "cell": {"a": 3.961, "c": 12.063}, "sites": [["Ca", "4e", 0, 0, 0.3497], ["H", "4d", 0, 0.5, 0.25], ["Te", "2a", 0, 0, 0]]}}, "values": {"formation_energy_eV_per_atom": -1.154, "energy_above_hull_meV_per_atom": 20, "cohesive_energy_eV_per_atom": 3.38, "band_gap_eV": 1.62, "gap_is_direct": false, "least_direct_gap_eV": 2.12, "density_g_per_cm3": 3.68, "volume_Å3_per_atom": 18.95, "magnetic_order": "none", "formation_energy_with_spin_orbit_eV_per_atom": -1.15, "band_gap_with_spin_orbit_eV": 1.59, "least_direct_gap_with_spin_orbit_eV": 1.87, "dimensions_of_bonding": 3, "is_polar": false, "nearest_neighbours_Å": {"Ca–H": 2.32, "Ca–Te": 3.33}, "neighbours": {"Ca": "4 H at 2.32 Å and 4 Te at 3.33 Å [CaH₄Te₄ square antiprism]", "H": "4 Ca at 2.32 Å", "Te": "8 Ca at 3.33 Å"}, "shortest_distances_of_other_pairs_Å": {"Ca–Ca": 3.63}, "lowest_mixture_of_other_formulas": [{"formula": "CaH2", "space_group": "Pnma", "share_of_atoms": 0.6, "formation_energy_eV_per_atom": -0.673, "structure_is_from": "the Materials Project"}, {"formula": "CaTe", "space_group": "Fm-3m", "share_of_atoms": 0.4, "formation_energy_eV_per_atom": -1.925, "structure_is_from": "the Materials Project"}], "energy_above_that_mixture_meV_per_atom": 20}, "notes_on_the_results": {"notes": ["Through its 4 H and 4 Te, Ca shares faces with 5 Ca, edges with 8 Ca, and corners with 8 Ca.", "The relaxed crystal is itself among the listed phases, one from Alexandria.", "No moments survive from a start with parallel spins.", "The band gap is indirect, from a point near k = (0.54, 0, 0.02) to the zone-boundary point k = (0.5, 0.5, 0). The least direct gap lies at the zone-boundary point k = (0, 0, 1). Here k is in the reciprocal axes of the conventional cell."]}, "run_times": {"relaxation_and_ground_state": ["The learned potential PET-MAD, first guess at the structure, which DFT may not use (5 atoms): 12 s on 4 vCPUs (AMD EPYC).", "r²SCAN single point, 3 runs (5 atoms): from 4 s (75 k-points) to 7 s (400 k-points) on 4 vCPUs (Intel Xeon), summing to 16 s.", "r²SCAN relaxation (5 atoms, 100 k-points, 5 steps): 7 s on 4 vCPUs (Intel Xeon).", "r²SCAN single point with band energies, 4 runs (5 atoms, 100 k-points): from 5 s (bands at 11 k-points) to 7 s (bands at 66 k-points) on 4 vCPUs (Intel Xeon), summing to 23 s.", "r²SCAN+SOC single point with band energies (5 atoms, 75 k-points, bands at 9 k-points): 7 s on 4 vCPUs (Intel Xeon).", "Together these used 4.3 vCPU-minutes."]}}